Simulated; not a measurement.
{"formula": "Ba3Sr3Sb4As2", "space_group": "P-62m", "property": "Mössbauer parameters", "of": {"nucleus": "121Sb"}, "method": {"name": "r²SCAN+rVV10", "program": "dft", "known_error": "In our tests its isomer shifts missed 16 measured ones by 0.5 mm/s on average, and its quadrupole couplings missed 83 measured ones of various elements, three of them Sb's, by 10% in the median."}, "notes": ["The parameters are for atoms at rest. Velocities are for the γ ray of 37.13 keV. The coupling is eQVzz, for the ground level's tabulated quadrupole moment Q of −543 mb (Stone, IAEA, INDC(NDS)-0833, 2021).", "The isomer shift is against InSb, from the density at the nucleus by a straight line that is fitted to the measured shifts of 16 sites. In our tests that line put InSb itself at +0.47 mm/s, and not at zero. How well it ranks similar crystals hasn't been tested.", "Spin–orbit coupling is left out, which can move the gradients at and beside Sb. In our tests it moved some heavy elements' by next to nothing, and Bi's in Bi₂Se₃ by over half.", "The remaining notes are on the crystal's structure and ground state.", "With spin–orbit coupling a gap in r²SCAN+rVV10 is usually too narrow, so it needn't be nearer the real one than the gap without."], "caution": "The crystal's structure or ground state is in some doubt; see the notes after the results.", "structure": {"cell": {"a": 8.84, "c": 6.693}, "sites": [["Ba", "3f", 0.3414, 0, 0], ["Sr", "3g", 0.6992, 0, 0.5], ["Sb", "4h", "1/3", "2/3", 0.2867], ["As", "2e", 0, 0, 0.1951]], "relaxed_in": "r²SCAN+rVV10", "starting_structure": "a calculated one from the Open Quantum Materials Database"}, "values": {"sites": {"Sb": {"isomer_shift_mm_per_s": 0.51, "quadrupole_coupling_mm_per_s": -19.36, "Vzz_1e21_V_per_m2": 44.2, "asymmetry": 0, "Vzz_axis": "along c (towards a neighbouring Sb)"}}}, "ground_state": {"method": "r²SCAN+rVV10", "program": "dft", "energy_above_hull_meV_per_atom": 40, "magnetic_order": "none"}, "notes_on_the_results": {"notes": ["By Löwdin's projections, Sb's valence shell holds 1.54 s and 3.80 p electrons, of which the p orbital along the axis of Vzz holds 0.93 electrons, and the two across it 1.44 each on average. These counts move charge from anions to cations, so they compare only between sites with like neighbours, and to about 0.03 electron. In our tests such counts followed large changes of a gradient, but not always those of about 10%. In a few test crystals an s electron was worth about −19 mm/s of shift, and a p electron +1.", "The remaining notes are on the crystal's structure and ground state.", "In r²SCAN+rVV10, a gap as narrow as this crystal's is often half the real one, or less."]}, "run_times": {"this_property": ["r²SCAN+rVV10 single point with electric field gradients (12 atoms, 150 k-points): 67 s on 4 vCPUs (Intel Xeon).", "r²SCAN+rVV10 single point (12 atoms, 150 k-points): 81 s on 4 vCPUs (Intel Xeon).", "Together these used 9.9 vCPU-minutes."]}}